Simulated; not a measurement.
{"formula": "Tl2ScInF6", "space_group": "R-3", "property": "electric field gradients and quadrupole couplings", "method": {"name": "r²SCAN", "program": "dft", "known_error": "In our tests on 74 crystals, 83 quadrupole couplings of various elements lay typically 10% from the measured ones, and within 25% four times in five, though small ones can be far off."}, "notes": ["The gradients are for atoms at rest. Vzz is the tensor's principal value of largest size. A coupling is the size of eQVzz/h, for the isotope's tabulated quadrupole moment Q (Stone, IAEA, INDC(NDS)-0833, 2021).", "Spin–orbit coupling is left out, which can move the gradients at and beside Tl and In. In our tests it moved some heavy elements' by next to nothing, and Bi's in Bi₂Se₃ by over half.", "We haven't compared a gradient at Tl with measurement, so the known error doesn't cover it.", "The remaining notes are on the crystal's structure and ground state.", "The gap of a halide in r²SCAN is typically 25 to 35% too narrow, by our tests.", "With spin–orbit coupling a gap in r²SCAN is usually too narrow, so it needn't be nearer the real one than the gap without."], "values": {"sites": {"Tl": {"Vzz_1e21_V_per_m2": -0.38, "asymmetry": 0.0}, "Sc": {"Vzz_1e21_V_per_m2": -0.72, "asymmetry": 0.0, "isotope": "45Sc", "quadrupole_coupling_size_MHz": 3.84, "highest_NQR_line_MHz": 0.822}, "In": {"Vzz_1e21_V_per_m2": 2.24, "asymmetry": 0.0, "Vzz_axis": "along c", "isotope": "115In", "quadrupole_coupling_size_MHz": 41.7, "highest_NQR_line_MHz": 6.95}, "F": {"Vzz_1e21_V_per_m2": 1.96, "asymmetry": 0.27}}}, "structure": {"cell": {"a": 6.652, "c": 14.488}, "sites": [["Tl", "6c", 0, 0, 0.2462], ["Sc", "3a", 0, 0, 0], ["In", "3b", 0, 0, 0.5], ["F", "18f", 0.0463, 0.2646, 0.0829]], "relaxed_in": "r²SCAN", "starting_structure": "a calculated one from the Alexandria database"}, "ground_state": {"method": "r²SCAN", "program": "dft", "energy_above_hull_meV_per_atom": 53, "magnetic_order": "none"}, "notes_on_the_results": {"notes": ["By Löwdin's projections, In's p orbital along the axis of Vzz holds 0.22 electrons, and the two across it 0.22 each on average. These counts move charge from anions to cations, so they compare only between sites with like neighbours, and to about 0.03 electron. In our tests an imbalance of under 0.2 electron followed the gradient poorly."]}, "run_times": {"this_property": ["r²SCAN single point with electric field gradients (10 atoms, 6×6×6 k-mesh): 12 s on 4 vCPUs (Intel Xeon).", "r²SCAN single point (10 atoms, 6×6×6 k-mesh): 20 s on 4 vCPUs (Intel Xeon).", "Together these used 2.1 vCPU-minutes."]}}